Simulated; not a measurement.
{"material": "amorphous Hf₅₁Zr₂₄Si₁₄Ta₁₁ oxide", "family": "amorphous high-κ oxides", "design": {"base": "Hf", "second": "Zr", "second_percent": 24, "third": "Si", "third_percent": 14, "fourth": "Ta", "fourth_percent": 11, "nitrogen": 0}, "nominal_atomic_percent": {"Hf": 16.69, "O": 67.27, "Si": 4.58, "Ta": 3.6, "Zr": 7.86}, "method": "One cell of this glass, which learned potentials quenched from the melt and DFT then relaxed. One cell's values scatter about the glass's. Springs kept the hot anions from pairing. So fast a quench leaves more disorder than a real glass has, and the composition may really crystallise or unmix. VASP then calculated the cells in r²SCAN+rVV10 at one k-point, without spin. A cell counts as relaxed if no force is over 0.15 eV/Å. A learned potential proposes how the ions follow a strain or a field, and directions in which it slides are pinned. That can leave one cell's modulus a fifth too high. The moduli are Voigt's averages, an upper bound. Neighbours are counted within 1.32 times the cation's usual distance to its three nearest anions, and their means are over the cations. The mean bond length averages each kind of bond's median. The formation energy is from the elements' crystals and molecules, whose runs had their own cutoff and k-meshes, with no correction. The electrons' responses are plain r²SCAN's. The spectrum is of independent electrons on a finer mesh, with the empty bands raised by HSE06's shift. Tauc's line is fitted where α is 30,000 to 200,000 per cm, and no gap is given where it ends well below the cells' lowest transitions. The index is at 633 nm, from ε∞ in a finite field, with that spectrum's dispersion.", "check_against_measurements": {"summary": "Against measurements on dense films and bulk glasses of oxides and oxynitrides, this method's mean error, and its root-mean-square error in a change, were: density 1% low and 5% (45 cases); Young's modulus 18% low and 21% (29 cases); index 1% high and 3% (34 cases); dielectric constant κ 3% low and 37% (76 cases); Tauc gap 13% low and 23% (31 cases, and 1 with no value). Over amorphous materials of all sorts, they were 1% high and 2% for 50 bond lengths, and 1% high and 13% for 53 coordination numbers. No formation energy or thermal conductivity was compared.", "properties": {"density": {"bar": "met", "least_change_taken_as_resolved": "12%"}, "Young's modulus": {"bar": "missed, with an error in a change of 21% (23% among films), against a bar of 11% and 64% for predicting no change", "least_change_taken_as_resolved": "26%"}, "refractive index": {"bar": "missed, with an error in a change of 4.1% among films, against a bar of 3.5% and 19% for predicting no change", "least_change_taken_as_resolved": "7%"}, "dielectric constant κ": {"bar": "missed, with an error in a change of 37% (45% among films), against a bar of 15% and 90% for predicting no change", "least_change_taken_as_resolved": "57%"}, "Tauc gap": {"bar": "missed, with an error in a change of 23%, against a bar of 9% and 39% for predicting no change", "least_change_taken_as_resolved": "26%"}, "mean bond length": {"bar": "missed, with an error in a change of 2.7% among films, against a bar of 2% and 22% for predicting no change", "least_change_taken_as_resolved": "4%"}, "mean coordination number": {"bar": "missed, with an error in a change of 13% (15% among films), against a bar of 10% and 69% for predicting no change", "least_change_taken_as_resolved": "17%"}}}, "atoms_in_the_cell": {"Hf": 17, "O": 70, "Si": 5, "Ta": 4, "Zr": 8}, "density_g_per_cm3": 7.201, "youngs_modulus_gpa": 112.418, "mean_coordination": 6.0, "mean_bond_length_angstrom": 2.046, "formation_energy_ev_per_atom": -3.488, "static_dielectric_constant": 17.298, "refractive_index": 2.025, "tauc_gap_ev": 5.223, "bulk_modulus_gpa": 101.467, "shear_modulus_gpa": 42.733, "electronic_dielectric_constant": 3.979, "hse06_gap_between_levels_at_gamma_ev": 4.958, "failures": [], "structure_from_the_learned_potential": {"cubic_cell_side_angstrom": 11.027, "positions_angstrom": {"Hf": [[8.327, 9.322, 5.361], [8.896, 1.895, 6.441], [3.856, 1.695, 6.673], [0.219, 5.915, 2.858], [2.844, 9.147, 9.942], [0.247, 9.06, 4.247], [10.803, 7.983, 0.14], [5.944, 3.44, 0.822], [9.75, 3.065, 3.587], [9.71, 4.475, 8.192], [1.981, 2.676, 1.557], [8.143, 8.306, 1.995], [1.635, 5.304, 10.43], [6.814, 10.555, 7.743], [6.456, 3.883, 5.865], [9.881, 0.131, 1.928], [1.242, 1.053, 4.647]], "O": [[9.346, 6.125, 7.012], [10.396, 1.726, 5.091], [9.927, 4.461, 2.109], [3.719, 9.074, 8.23], [3.081, 1.163, 2.277], [9.542, 7.655, 4.859], [4.116, 2.739, 0.266], [10.511, 2.719, 7.366], [8.917, 1.639, 2.634], [1.791, 7.431, 10.397], [3.188, 2.029, 8.615], [7.854, 0.207, 5.979], [1.585, 4.98, 1.653], [2.269, 6.03, 3.935], [4.691, 8.009, 10.61], [6.798, 9.36, 9.473], [7.57, 6.263, 2.225], [5.945, 2.353, 2.494], [2.535, 0.261, 10.28], [3.563, 5.689, 0.476], [7.683, 5.734, 5.033], [0.752, 2.63, 3.179], [8.484, 9.036, 7.499], [4.186, 10.698, 6.038], [6.38, 1.973, 10.303], [1.57, 3.222, 10.583], [5.453, 4.983, 2.236], [0.909, 9.705, 11.023], [5.39, 0.869, 8.048], [3.438, 3.638, 2.762], [4.802, 3.882, 7.184], [4.696, 10.405, 10.702], [7.987, 3.418, 0.544], [3.652, 8.092, 5.384], [6.851, 8.221, 3.903], [0.678, 4.674, 8.651], [9.018, 9.724, 3.433], [1.237, 9.423, 8.306], [1.842, 0.739, 6.729], [10.042, 8.409, 9.353], [0.304, 10.868, 3.249], [7.92, 3.498, 7.39], [10.361, 9.965, 6.054], [1.929, 10.104, 4.736], [9.767, 3.099, 9.748], [0.515, 1.129, 0.891], [8.145, 3.058, 4.915], [8.216, 7.4, 10.997], [1.241, 7.807, 5.71], [5.153, 10.894, 3.494], [6.391, 9.238, 6.179], [4.562, 7.125, 3.073], [3.058, 1.929, 4.776], [6.57, 9.18, 1.154], [8.919, 0.644, 0.133], [5.461, 2.22, 5.28], [9.567, 9.376, 1.008], [9.831, 6.974, 1.817], [3.026, 5.912, 6.477], [6.274, 6.78, 8.46], [5.326, 5.138, 4.801], [6.23, 5.134, 10.757], [0.155, 0.666, 9.269], [2.307, 3.44, 6.916], [10.782, 5.905, 10.88], [3.309, 5.164, 8.917], [10.313, 5.182, 4.605], [0.802, 7.88, 2.779], [8.403, 0.814, 8.398], [8.62, 5.513, 9.474]], "Si": [[3.338, 4.612, 7.35], [0.961, 0.252, 10.641], [5.803, 9.233, 10.787], [9.234, 6.147, 5.397], [2.53, 6.894, 5.315]], "Ta": [[8.338, 1.981, 10.152], [4.527, 1.636, 3.442], [6.225, 6.269, 3.573], [3.55, 5.483, 2.367]], "Zr": [[2.479, 9.646, 6.683], [1.172, 2.605, 8.542], [4.426, 1.283, 9.961], [8.792, 5.4, 0.555], [8.082, 7.451, 8.949], [5.044, 9.345, 4.697], [4.954, 6.148, 9.78], [10.373, 9.979, 8.117]]}}, "structure_relaxed_by_dft": {"cubic_cell_side_angstrom": 10.985, "positions_angstrom": {"Hf": [[8.281, 9.291, 5.33], [8.847, 1.874, 6.419], [3.855, 1.687, 6.651], [0.217, 5.874, 2.835], [2.846, 9.132, 9.91], [0.241, 9.031, 4.196], [10.813, 7.944, 0.183], [5.917, 3.428, 0.826], [9.714, 3.048, 3.58], [9.68, 4.465, 8.149], [1.987, 2.661, 1.538], [8.118, 8.263, 1.987], [1.638, 5.287, 10.38], [6.759, 10.482, 7.696], [6.431, 3.885, 5.856], [9.812, 0.132, 1.92], [1.235, 1.054, 4.613]], "O": [[9.344, 6.119, 6.978], [10.345, 1.697, 5.071], [9.899, 4.43, 2.091], [3.74, 9.092, 8.201], [3.055, 1.137, 2.28], [9.506, 7.624, 4.793], [4.08, 2.723, 0.297], [10.464, 2.711, 7.327], [8.853, 1.64, 2.626], [1.81, 7.399, 10.372], [3.188, 2.061, 8.585], [7.796, 0.199, 5.94], [1.59, 4.945, 1.637], [2.243, 6.006, 3.912], [4.689, 7.977, 10.577], [6.773, 9.331, 9.45], [7.551, 6.214, 2.234], [5.944, 2.363, 2.499], [2.517, 0.287, 10.22], [3.569, 5.647, 0.47], [7.651, 5.719, 5.031], [0.759, 2.633, 3.178], [8.448, 8.995, 7.462], [4.185, 10.658, 5.997], [6.345, 2.0, 10.243], [1.566, 3.202, 10.535], [5.435, 4.972, 2.234], [0.94, 9.667, 0.015], [5.367, 0.867, 8.018], [3.434, 3.614, 2.782], [4.788, 3.878, 7.165], [4.665, 10.374, 10.682], [7.96, 3.385, 0.552], [3.616, 8.057, 5.385], [6.836, 8.191, 3.887], [0.683, 4.659, 8.61], [8.991, 9.698, 3.41], [1.237, 9.364, 8.282], [1.837, 0.736, 6.719], [10.004, 8.379, 9.354], [0.311, 10.835, 3.212], [7.882, 3.482, 7.393], [10.321, 9.922, 6.016], [1.928, 10.067, 4.707], [9.751, 3.087, 9.713], [0.496, 1.133, 0.895], [8.114, 3.058, 4.912], [8.117, 7.363, 10.975], [1.191, 7.764, 5.662], [5.15, 10.85, 3.46], [6.356, 9.173, 6.146], [4.544, 7.123, 3.064], [3.052, 1.914, 4.765], [6.552, 9.182, 1.179], [8.864, 0.628, 0.124], [5.448, 2.213, 5.266], [9.542, 9.326, 0.996], [9.781, 6.932, 1.808], [2.981, 5.888, 6.46], [6.258, 6.749, 8.41], [5.282, 5.118, 4.787], [6.248, 5.126, 10.736], [0.133, 0.646, 9.237], [2.287, 3.416, 6.874], [10.75, 5.883, 10.849], [3.297, 5.143, 8.886], [10.277, 5.147, 4.584], [0.802, 7.858, 2.696], [8.367, 0.788, 8.35], [8.604, 5.504, 9.436]], "Si": [[3.313, 4.588, 7.323], [0.949, 0.254, 10.608], [5.785, 9.211, 10.768], [9.212, 6.13, 5.367], [2.494, 6.865, 5.297]], "Ta": [[8.305, 1.983, 10.099], [4.518, 1.635, 3.435], [6.209, 6.254, 3.573], [3.54, 5.459, 2.366]], "Zr": [[2.468, 9.621, 6.661], [1.16, 2.578, 8.503], [4.408, 1.289, 9.919], [8.745, 5.373, 0.545], [8.063, 7.438, 8.931], [5.007, 9.294, 4.649], [4.955, 6.121, 9.743], [10.325, 9.929, 8.091]]}}, "run_times": ["melt and quench on the learned potential PET-MAD-S 1.6 (with VASP's single points, to correct its pressure), 6 runs (97 to 104 atoms): 3,361 to 8,928 s each on 4 vCPUs (AMD EPYC, Intel Xeon).", "r²SCAN+rVV10 relaxation in VASP, 6 runs (97 to 104 atoms): 332 to 951 s each on 16 vCPUs (AMD EPYC, Intel Xeon).", "r²SCAN response to a field in VASP, 4 runs (97 to 104 atoms): 1,035 to 2,074 s each on 16 vCPUs (AMD EPYC, Intel Xeon).", "r²SCAN+rVV10 force constants in VASP, 4 runs (97 to 104 atoms): 663 to 933 s each on 16 vCPUs (AMD EPYC).", "r²SCAN+rVV10 elastic constants in VASP, 6 runs (97 to 104 atoms): 922 to 1,506 s each on 16 vCPUs (AMD EPYC, Intel Xeon).", "HSE06 levels in VASP, 4 runs (97 to 104 atoms): 197 to 296 s each on 16 vCPUs (AMD EPYC).", "r²SCAN optical spectrum in VASP, 4 runs (97 to 104 atoms): 537 to 1,154 s each on 16 vCPUs (AMD EPYC)."]}